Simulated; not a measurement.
{"formula": "InSn(BF4)F2", "space_group": "C2", "property": "surface energy and band edges", "of": {"face": "(0 4 1)", "terminations": ["F, with In at 0.11 Å beneath it as cut", "F, with 2 F at 0.50 Å beneath it as cut"]}, "method": {"name": "r²SCAN+rVV10 on a slab", "program": "dft"}, "notes": ["The cut breaks 2.9 In–F (2.25 Å) and 1.4 Sn–F (2.04 Å) bonds per nm², for the two new faces together.", "The slab's two sides differ, so its energy and stress are their means, and any pair of numbers is in the order of the terminations.", "The slab is bare and stoichiometric. A learned potential (PET-OMat) chose its cut.", "The values leave out spin–orbit coupling.", "The remaining notes are on the crystal's structure and ground state.", "The gap of a halide in r²SCAN+rVV10 is typically 25 to 35% too narrow, by our tests."], "caution": "Some of these results are doubtful; see the notes after them.", "structure": {"cell": {"a": 6.733, "b": 13.036, "c": 5.359, "beta": 132.34}, "sites": [["In", "2a", 0, 0, 0], ["Sn", "2b", 0, 0.7475, 0.5], ["B", "2b", 0, 0.2587, 0.5], ["F", "4c", -0.0763, 0.3192, 0.2341], ["F", "4c", 0.2184, 0.6313, 0.8378], ["F", "4c", 0.2159, 0.195, 0.6059]], "relaxed_in": "r²SCAN+rVV10", "starting_structure": "a calculated one from the Alexandria database", "slab": {"atoms": 63, "thickness_A": 17.6, "surface_cell": {"a": 6.73, "b": 10.66, "gamma": 74.3}}}, "values": {"mean_surface_energy_J_per_m2": null, "ionisation_energy_eV": null, "electron_affinity_eV": null}, "ground_state": {"method": "r²SCAN+rVV10", "program": "dft", "energy_above_hull_meV_per_atom": 79, "magnetic_order": "none"}, "notes_on_the_results": {"notes": ["As cut, the slab has an electric field inside, from a polar cut or from charge that passes between its sides, and it wasn't relaxed. Another termination of this face needn't have one. Such a field tilts a slab's levels, and makes its energy depend on its thickness. So its figures are unreliable, and none is given as a value.", "The remaining notes are on the crystal's structure and ground state.", "The crystal's relaxation moved far from the starting structure."], "on_the_method": {"known_error": "None applies, since it gives no value."}}, "run_times": {"this_property": ["The learned potential PET-OMat, first guess at the structure, which DFT may not use (9 atoms): 10 s on 4 vCPUs (AMD EPYC).", "The learned potential PET-OMat, screening and relaxations of candidate slabs, 6 runs (at most 128 atoms): from 1.9 min (1 face) to 12 min (14 faces) on 16 vCPUs (AMD EPYC), summing to 26 min.", "r²SCAN+rVV10 single point, 19 runs: from 8 s (18 atoms, 32 k-points) to 11 min (108 atoms, 30 k-points, cell with vacuum) on 16 vCPUs, summing to 32 min.", "r²SCAN+rVV10 single point, 6 runs (9 atoms): from 10 s (64 k-points) to 15 s (72 k-points) on 4 vCPUs (Intel Xeon), summing to 72 s.", "r²SCAN+rVV10 relaxation in a fixed cell, 2 runs (8 k-points, cell with vacuum): 78 s (36 atoms, 12 steps) and 3.0 min (54 atoms, 11 steps) on 16 vCPUs (Intel Xeon).", "r²SCAN+rVV10 single point with band energies (54 atoms, 8 k-points, bands at 18 k-points, cell with vacuum): 98 s on 16 vCPUs (Intel Xeon).", "r²SCAN+rVV10 single point with band energies, 2 runs (9 atoms, bands at 1 k-point): 8 s (32 k-points) and 11 s (45 k-points) on 4 vCPUs (Intel Xeon).", "HSE06 single point with band energies (9 atoms, 32 k-points, bands at 2 k-points): 14 s on 16 vCPUs (Intel Xeon).", "Together these used 17 vCPU-hours.", "These runs were for 9 cuts of its faces together."]}}